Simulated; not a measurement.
{"formula": "BaSrRhO3", "space_group": "C2/m", "property": "plasma frequency and Fermi velocity", "method": {"name": "r²SCAN", "program": "The DFT code and BoltzTraP2 26.3.1", "known_error": "In our tests on 28 metals, its plasma frequencies missed the measured ones by 13% in the median and were mostly too high, most of all in the magnets Fe and FeSn, at 1.7 and 2.6 times the measured."}, "notes": ["BoltzTraP2 interpolated the bands from 6697 irreducible k-points. The sums over the Fermi surface are at 300 K, without spin–orbit coupling. The plasma frequency is Drude's, unscreened. All electrons are taken to have one mean free path λ, which isn't calculated. Correlations that make electrons heavier are left out.", "These are the figures of the magnetic order that is given, and can change much with that order.", "The remaining notes are on the crystal's structure and ground state.", "Without a U, r²SCAN can turn an insulating oxide or halide with moments into a metal.", "r²SCAN can give a metal moments that are too large, or that the real one lacks, and can choose the wrong order."], "caution": "Some of these results are doubtful; see the notes after them.", "structure": {"cell": {"a": 13.693, "b": 3.893, "c": 7.561, "beta": 105.91}, "sites": [["Ba", "4i", 0.1446, 0, 0.0747], ["Sr", "4i", 0.1501, 0, 0.5723], ["Rh", "4i", 0.5, 0, 0.2687], ["O", "4i", 0.0002, 0, 0.7287], ["O", "4i", 0.3412, 0, 0.6558], ["O", "4i", 0.3423, 0, 0.1876]], "relaxed_in": "r²SCAN", "starting_structure": "a calculated one from the Alexandria database"}, "values": {"plasma_frequency_eV": 2.29, "rms_fermi_velocity_1e5_m_per_s": 4.83, "resistivity_times_mean_free_path_1e-16_ohm_m2": 47.1, "lowest_plasma_frequency_eV": 0.18, "highest_plasma_frequency_eV": 3.93, "resistivity_times_mean_free_path_along_best_axis_1e-16_ohm_m2": 16.1, "resistivity_times_mean_free_path_along_worst_axis_1e-16_ohm_m2": null, "spin_polarisation_of_current_percent": -100}, "ground_state": {"method": "r²SCAN", "program": "dft", "energy_above_hull_meV_per_atom": 29, "magnetic_order": "ferromagnetic", "kind_of_order_is_decided_in_this_method": false}, "notes_on_the_results": {"notes": ["The plasma frequency is 3.93 eV along b, 0.52 along c and 0.18 normal to the bc plane, with a root mean square of 2.29.", "The resistivity times λ is 16.1 × 10⁻¹⁶ Ω m² along b, 703 along c and 5500 normal to the bc plane, with a harmonic mean of 47.1. A product of over 999 isn't given as a value, since it is only rough, and the k-mesh's noise can make it far too low.", "The mean plasma frequency is 0.09 eV for the majority spin and 2.29 eV for the minority spin, which add in squares. In these sums the two spins have 0.01 and 0.13 states per eV and atom, with root-mean-square velocities of 0.93 and 4.93 × 10⁵ m/s. With one relaxation time, the current's spin polarisation is 100%, in favour of the minority spin.", "A plasma frequency under 0.2 eV may be mostly the k-mesh's noise.", "Its free electrons move almost only along one direction. Such a metal often opens a gap by a Peierls distortion, which needs a larger cell or less symmetry than the relaxation allows.", "The remaining notes are on the crystal's structure and ground state.", "The magnetic order is undecided, since the lowest states are too close to rank with confidence.", "The ground state leaves out spin–orbit coupling, which is strong on Rh, and can change or remove the moments, and with them the order and any gap."]}, "run_times": {"this_property": ["r²SCAN single point with band energies, 20 runs (12 atoms, 540 k-points, spin-polarised): from 38 s (bands at 320 k-points) to 70 s (bands at 744 k-points) on 16 vCPUs (AMD EPYC), summing to 17 min.", "BoltzTraP2, band interpolation and Boltzmann transport, 4 runs (12 atoms, 11 bands): from 4 s (121 irreducible k-points) to 25 s (2,318 irreducible k-points) on 4 vCPUs (Intel Xeon), summing to 39 s.", "BoltzTraP2, band interpolation and Boltzmann transport (12 atoms, 11 bands, 6,697 irreducible k-points): 2.0 min on 32 vCPUs (AMD EPYC).", "Together these used 5.6 vCPU-hours."]}}